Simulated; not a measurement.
{"formula": "CsBe2PH2", "space_group": "Cmcm", "property": "relaxed structure and formation energy", "method": {"name": "r²SCAN", "program": "dft", "known_error": "On compounds other than oxides and halides in our tests, it missed measured formation enthalpies by 0.06 eV per atom and volumes by 1.6% on average. Its competing phases and elements may have used any of our builds. Put on one zero, their energies agreed within 0.13 meV per atom in nine of ten, but about one magnetic run in fifty ended in another state."}, "notes": ["A learned potential took the relaxation's first steps, and DFT finished it. No distortion of lower symmetry was looked for, except any that an order of spins or orbitals brings, so the crystal may be unstable against one.", "The hull is built from a list of measured and predicted phases of these elements, in the same method. Most of those were relaxed by a learned potential and then loosely by DFT, which in a few left the potential's cell as it was.", "The formation energy leaves out zero-point energy, which matters with so much hydrogen.", "The formation energy is relative to bcc Cs, hcp Be, black P (measured enthalpies usually start from red P or else from white P, which lies higher) and H₂ molecules.", "Our list of phases has no other structure of this formula, so none was compared.", "The gap in r²SCAN is typically 20 to 30% too narrow, by our tests."], "values": {"formation_energy_eV_per_atom": -0.446, "energy_above_hull_meV_per_atom": 0, "cohesive_energy_eV_per_atom": 3.17, "band_gap_eV": 2.84, "gap_is_direct": false, "least_direct_gap_eV": 2.87, "density_g_per_cm3": 2.86, "volume_Å3_per_atom": 17.79, "magnetic_order": "none", "dimensions_of_bonding": 3, "is_polar": false, "nearest_neighbours_Å": {"Be–H": 1.52, "Be–P": 2.17, "Cs–H": 3.26}, "neighbours": {"Cs": "6 H (4 at 3.26 and 2 at 3.32 Å), 4 P (2 at 3.56 and 2 at 3.79 Å) and 4 Be at 3.61 Å", "Be": "2 H at 1.52 Å (108° apart) and 2 P at 2.17 Å (P–Be–P 116°) [BeH₂P₂ tetrahedron, angles 101 to 116°]", "P": "4 Be at 2.17 Å and 4 Cs (2 at 3.56 and 2 at 3.79 Å)", "H": "2 Be at 1.52 Å (92° apart) and 3 Cs (2 at 3.26 and 1 at 3.32 Å)"}, "shortest_distances_of_other_pairs_Å": {"Be–Be": 2.19}, "lowest_mixture_of_other_formulas": [{"formula": "CsBeH3", "space_group": "C2/m", "share_of_atoms": 0.556, "formation_energy_eV_per_atom": -0.322, "structure_is_by_analogy": true}, {"formula": "CsBe4P3", "space_group": "P4/mmm", "share_of_atoms": 0.444, "formation_energy_eV_per_atom": -0.461, "structure_is_by_analogy": true}], "energy_above_that_mixture_meV_per_atom": -62}, "structure": {"cell": {"a": 7.384, "b": 13.196, "c": 4.383}, "sites": [["Cs", "4c", 0, 0.1755, 0.25], ["Be", "8e", 0.345, 0, 0], ["P", "4c", 0, 0.612, 0.25], ["H", "8g", 0.2241, 0.9573, 0.25]], "relaxed_in": "r²SCAN", "before_relaxation": {"source": "a calculated one from the Alexandria database", "space_group": "Cmcm", "cell": {"a": 7.413, "b": 13.192, "c": 4.382}, "sites": [["Cs", "4c", 0, 0.1757, 0.25], ["Be", "8e", 0.3462, 0, 0], ["P", "4c", 0, 0.6129, 0.25], ["H", "8g", 0.2253, 0.9568, 0.25]]}}, "notes_on_the_results": {"notes": ["Through its 2 P and 2 H, Be shares edges with 3 Be, and corners with 2 Be (Be–P–Be 94°). That count leaves out Cs.", "The relaxed crystal is itself among the listed phases, one from Alexandria.", "No moments survive from a start with parallel spins.", "The band gap is indirect, from Γ to the zone-boundary point k = (0, 1, 0). The least direct gap lies at the zone-boundary point k = (0, 1, 0). Here k is in the reciprocal axes of the conventional cell."]}, "run_times": {"relaxation_and_ground_state": ["The learned potential PET-MAD, first guess at the structure, which DFT may not use (12 atoms): 10 s on 4 vCPUs (AMD EPYC).", "r²SCAN single point, 2 runs (12 atoms): 15 s (180 k-points) and 18 s (54 k-points, spin-polarised) on 4 vCPUs (Intel Xeon).", "r²SCAN relaxation (12 atoms, 54 k-points, 5 steps): 19 s on 4 vCPUs (Intel Xeon).", "r²SCAN single point with band energies, 2 runs (12 atoms, 54 k-points): 8 s (bands at 8 k-points) and 17 s (bands at 70 k-points) on 4 vCPUs (Intel Xeon).", "Together these used 5.8 vCPU-minutes."]}}